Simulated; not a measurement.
{"film": "amorphous InGaZnO₄", "defect": "one added Cl", "series": "Added Cl atoms in amorphous InGaZnO₄, from site to site", "method": "Plane-wave PAW DFT in our DFT code, at the one k-point (¼, ¼, ¼) and at the film's own fixed lattice. r²SCAN found the structures, with the middle of a smooth cutoff at 330 eV in the searches and then at 540 eV. HSE06, DD-PBE0 and HISS are single points at those structures, at 510 eV. DD-PBE0 has 1/ε∞ = 0.276 of exact exchange, by the film's calculated ε∞, and HISS is a double range-separated hybrid. An even number of electrons was relaxed without spin, and then tested for a lower magnetic state in r²SCAN, but not in the hybrids. \"HSE06, relaxed\" is no single point, but has each structure converged again in HSE06. At each charge DFT relaxed starting structures about the site. Where a first round of those gave a form of the wanted sort, with an even number of electrons, a learned potential proposed more. The lowest form of that sort was taken, which needn't be the lowest in the cell. Where hops were searched, it then settled, step by step, into any lower minimum that it reaches with its charge kept, either over less than 0.2 eV or, if that minimum is no hop away, by a way no higher than its lowest hop. The film wasn't annealed about it. Only the ion Cl⁻ was searched, between the film's atoms or in the place of an O that it pushes out. The first starts lay within about 3.5 Å of the chosen O, and were followed wherever they relaxed to. A formation energy has the Fermi level at the same method's conduction edge, counts Cl from ½Cl₂ at rest, and has Kumagai and Oba's correction for a charge's images. The edges are from a 2×2×2 mesh through Γ. Electrons that spread over more than a quarter of the atoms are the band's, and give no value. Atoms' charges and spins, lengths and harmonic wavenumbers are r²SCAN's, the last with all but the defect's own atoms held. A free energy adds the ideal gases, those atoms' modes and an O₂'s spin states, less the chosen O's three modes for each O of the film that those atoms include or replace, and no other change in the film's vibrations or edges. To see whether the glass itself had relaxed, each of r²SCAN's forms was undone and relaxed, which can miss a gain. A form one hop away wasn't, and may include one. It's the end of a hop that was recorded, and others may end lower. In, Ga and Zn count as bonded to O, F or N within 2.65, 2.35 and 2.5 Å, and to Cl within 0.35 more. Two anions are bonded within 2.1 Å, or 2.3 with Cl. A metal's count of O leaves out an added O₂. Its bond to O is broken or made if it passes that length by 0.15 Å on both sides. Coordinates are in Å from the middle of the defect's anions, or from the O that has most of a lone hole, as are a form's distances to the chosen site and to other forms. The film's change leaves out any atom that is added or taken out, with its bonds.", "film's_making": "The film is modelled by 8 cubic, periodic and stoichiometric cells of 168 atoms, with no surface and no hydrogen of their own. A learned potential cooled each from a melt, at 10 K/ps from 1,900 to 700 K, at no pressure. r²SCAN relaxed the cells to zero pressure, though a cube keeps a shear stress of about 1 GPa, and aged them: it put a vacancy (neutral, and +2) or a proton at each O, or a hydride beside each metal atom, relaxed, undid that and relaxed again, and kept any form that was over 0.04 eV lower with no O–O or metal–metal bond. A wider search can still find lower ones. A sputtered or ALD film isn't made so, and its structure may differ.", "known_errors": "At 30 sites of ten such defects in three compositions, r²SCAN's search was repeated with up to twice the starts and other random shakes. Of their 55 forms, 51 kept their energy within 0.05 eV. The other four differed by 0.3 to 0.5 eV (20 to 35% of r²SCAN's mean gap), two each way, so a search can miss a lower form. In cells four times as large, relaxed again in r²SCAN at the lower cutoff and with no new search, 55 formation energies moved by 0.13 eV, and 39 levels by 0.12 (root mean squares; both about 9% of that gap). Those of charged added O, of two holes and of two trapped electrons moved by up to 0.5. At the same structures, 16 r²SCAN levels differed in VASP by 0.04 eV, and 47 formation energies by 0.08 (root mean squares; 3 and 6% of that gap).", "lab_check": "No energy or level of this defect in an amorphous film was compared with a measurement, so those and their trends with composition are unchecked. In crystals, the enthalpies of making ZnCl₂, GaCl₃ and InCl₃ from their metals' oxides and Cl₂, with O₂ given off, were compared with measured ones, at 298 K and with r²SCAN's harmonic modes. HSE06's were 0.06 eV off for each Cl (a root mean square; 25% of these small enthalpies), within our bar of 0.2 eV, r²SCAN's 28%, DD-PBE0's 24% and HISS's 9%. HSE06's changes between metals were off by 12% of the measured changes, within our bar of 50%. None has dispersion, which would lower these open crystals, so errors may cancel there. HSE06's gap of amorphous InGaZnO₄ is 21% under measured ones, and DD-PBE0's and HISS's are 8 to 9% over.", "cell": {"atoms": "In24 Ga24 Zn24 O96", "side_Å": 12.92, "film's_density_g/cm³": 5.84}, "site": "cell 3, site 151, an O that was chosen at random, apart from its cell's others", "cell's_gap_eV": {"r²SCAN": 1.26, "HSE06": 2.38, "DD-PBE0": 3.33, "HISS": 3.27, "HSE06, relaxed": 2.4}, "calculated_static_permittivity_in_the_correction": 13.1, "charges": [{"charge": "−1", "starting_structures": "54", "it_is": "a chloride ion", "its_anions": [{"atom": "Cl", "its_metals_(and_how_many_O_each_has)": "In at 2.58 Å (5 O)", "Bader_charge_e": -0.7}], "from_the_chosen_site_Å": 7.11, "film's_change": {"furthest_move": "O by 1.44 Å", "move_over_0.5_Å": "1 O", "bonds_broken": "1 In–O", "bonds_made": "1 Ga–O"}, "atoms_within_3.5_Å_xyz": "Cl 0.00 0.00 0.00; In 1.08 -1.97 -1.26; Ga 0.86 -2.22 1.66; Ga 1.41 0.92 2.48; Zn -1.49 2.61 -0.23; O 2.41 -1.88 0.44; O 0.03 -3.13 0.21; O 0.01 2.77 -1.49; O -0.33 1.32 2.86; O -2.85 1.36 0.49; O -2.41 -2.01 -0.93; O 1.35 -0.91 2.98; O 2.79 1.36 1.41; In -3.41 -0.25 -0.61", "its_own_atoms'_wavenumbers_cm⁻¹": [225, 128, 119], "formation_energy_eV": {"r²SCAN": -1.48, "HSE06": -1.3, "DD-PBE0": -1.72, "HISS": -1.71, "HSE06, relaxed": -1.3}, "of_which_the_images'_correction_in_r²SCAN_eV": 0.13, "to_add_for_a_free_energy_eV": {"against": "1 bar of Cl₂", "100 °C": 0.32}}], "notes": ["At charge −1, this is the form into which it settled while its hops were searched, 0.39 eV under the first search's lowest in r²SCAN."], "note_on_the_runs": "A run of rough relaxations has up to four, with the time of all and the steps of the longest.", "run_times": ["rough r²SCAN relaxations of a search, in our DFT code, 18 runs (168 to 169 atoms): 67 to 2,775 s each on 4 vCPUs (AMD EPYC, Intel Xeon).", "relaxations with a learned potential, and not DFT (169 atoms): 7 s on one shared H100.", "r²SCAN relaxation and single point, in our DFT code, 5 runs (168 to 169 atoms): 182 to 351 s each on 8 vCPUs (AMD EPYC, Intel Xeon).", "single points in HSE06, DD-PBE0, HISS, with the search for lower states, in our DFT code, 2 runs (169 atoms): 57 to 66 s each on one H100.", "HSE06 relaxation and single point, in our DFT code, 2 runs (169 atoms): 31 to 39 s each on one H100.", "r²SCAN force constants by finite differences, in our DFT code, 3 runs (168 to 169 atoms): 186 to 259 s each on 8 vCPUs (AMD EPYC).", "the molecule Cl₂ in each method, with its modes, in our DFT code (2 atoms): 143 s on 8 vCPUs (AMD EPYC).", "single points in HSE06, DD-PBE0, HISS, with the search for lower states, in our DFT code (168 atoms): 38 s on one H200.", "HSE06 relaxation and single point, in our DFT code (168 atoms): 26 s on one H200.", "single points in r²SCAN, HSE06, DD-PBE0, HISS, with the search for lower states, in our DFT code (168 atoms): 125 s on one H200.", "single points in HSE06, with the search for lower states, in our DFT code (168 atoms): 37 s on one H200."]}